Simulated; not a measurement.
{"formula": "Mn3Co4Al", "space_group": "I4/mmm", "property": "magnetic moments under pressure", "method": {"name": "r²SCAN, from cells of slightly less and more volume with the shape and atoms relaxed, at 0 K", "program": "dft", "known_error": "In our tests of r²SCAN on three strongly magnetic metals, the net moment's fall with pressure was within 12% of the measured one in two of them, but three times too small in YFe₂, and in 29 crystals whose d ln m/d ln V was 1 or more, another meta-GGA found no magnetic order in half, and typically differed by a factor of two in the rest."}, "notes": ["r²SCAN can give V, Cr or Mn moments that are too large, or that the real metal lacks, and may then make it far too soft. In one test, on ten metals in which a third or more of the atoms were of those elements and had at least 1 μB, three bulk moduli were 24 to 43% below the measured ones, and the rest within 18%.", "The remaining notes are on the crystal's structure and ground state.", "r²SCAN puts the magnetic metals Cr, Fe and Co too low in energy beside many of their compounds, so one that has been made can seem unstable, most of all where that element is among its competing phases.", "r²SCAN can give a metal moments that are too large, or that the real one lacks, and can choose the wrong order.", "r²SCAN's large moments on Mn made several metals' volumes over 5% too large in our tests."], "values": {"log_moment_slope_with_log_volume": 0.35, "hydrostatic_bulk_modulus_GPa": 201}, "structure": {"cell": {"a": 4, "c": 11.385}, "sites": [["Mn", "2a", 0, 0, 0], ["Mn", "4e", 0, 0, 0.2507], ["Co", "8g", 0, 0.5, 0.1279], ["Al", "2b", 0, 0, 0.5]], "relaxed_in": "r²SCAN", "starting_structure": "a calculated one from the Alexandria database"}, "ground_state": {"method": "r²SCAN", "program": "dft", "energy_above_hull_meV_per_atom": 45, "magnetic_order": "ferromagnetic"}, "notes_on_the_results": {"notes": ["With 2% less and more volume (steps of 0.02 in ln V), and the shape and atoms relaxed, in the same magnetic order, the pressure changes by +4.22 and −3.80 GPa, which is a bulk modulus of 201 GPa. Each 1% of volume changes a by 0.32% and c by 0.35%.", "The integral of the spin density's size, which is 1.77 μB per atom, changes by −0.66% when squeezed and by +0.72% when stretched, so d ln m/d ln V is 0.35. The net moment changes by −0.015 and +0.029 μB per formula unit."]}, "run_times": {"this_property": ["r²SCAN relaxation in a fixed cell, 5 runs (8 atoms, 864 k-points, spin-polarised): from 11 s (1 step) to 19 s (4 steps) on 16 vCPUs (AMD EPYC), summing to 74 s."]}}